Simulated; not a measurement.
{"formula": "Ba2In15Bi2", "space_group": "R-3m", "property": "electric field gradients and quadrupole couplings", "method": {"name": "r²SCAN", "program": "dft", "known_error": "In our tests on 74 crystals, 83 quadrupole couplings of various elements lay typically 10% from the measured ones, and within 25% four times in five, though small ones can be far off."}, "notes": ["The gradients are for atoms at rest. Vzz is the tensor's principal value of largest size. A coupling is the size of eQVzz/h, for the isotope's tabulated quadrupole moment Q (Stone, IAEA, INDC(NDS)-0833, 2021, and for Bi arXiv:2503.19488). A site's number counts its element's sites in the structure's order. The gradients are calculated with harder PAW data than usual, which can change the gradients at elements other than Bi by about a tenth.", "Spin–orbit coupling is left out, which can move the gradients at and beside In and Bi. In our tests it moved some heavy elements' by next to nothing, and Bi's in Bi₂Se₃ by over half."], "caution": "Some of these results are doubtful; see the notes after them.", "values": {"sites": {"Ba": {"Vzz_1e21_V_per_m2": -0.69, "asymmetry": 0.0, "isotope": "137Ba", "quadrupole_coupling_size_MHz": 3.95, "highest_NQR_line_MHz": 1.97}, "In1": {"Vzz_1e21_V_per_m2": 4.5, "asymmetry": 0.57, "isotope": "115In", "quadrupole_coupling_size_MHz": 84.0, "highest_NQR_line_MHz": 13.6}, "In2": {"Vzz_1e21_V_per_m2": -7.27, "asymmetry": 0.41, "isotope": "115In", "quadrupole_coupling_size_MHz": 136, "highest_NQR_line_MHz": 22.3}, "In3": {"Vzz_1e21_V_per_m2": 3.95, "asymmetry": 0.2, "isotope": "115In", "quadrupole_coupling_size_MHz": 73.8, "highest_NQR_line_MHz": 12.3}, "Bi": {"Vzz_1e21_V_per_m2": -47.7, "asymmetry": 0.0, "Vzz_axis": "along c", "isotope": "209Bi", "quadrupole_coupling_size_MHz": 487, "highest_NQR_line_MHz": 81.2}}}, "structure": {"cell": {"a": 10.692, "c": 16.853}, "sites": [["Ba", "6c", 0, 0, 0.3408], ["In", "9d", 0.5, 0, 0.5], ["In", "18f", 0.2879, 0, 0], ["In", "18h", 0.1599, 0.8401, 0.4715], ["Bi", "6c", 0, 0, 0.1195]], "relaxed_in": "r²SCAN", "starting_structure": "a calculated one from the Alexandria database"}, "ground_state": {"method": "r²SCAN", "program": "dft", "energy_above_hull_meV_per_atom": 105, "magnetic_order": "none"}, "notes_on_the_results": {"notes": ["By Löwdin's projections, Bi's p orbital along the axis of Vzz holds 1.14 electrons, and the two across it 0.92 each on average. These counts move charge from anions to cations, so they compare only between sites with like neighbours, and to about 0.03 electron. In our tests such counts followed large changes of a gradient, but not always those of about 10%.", "At Ba, In1, In2 and In3, a coarser mesh of k-points may change the gradient by up to a quarter, or by 0.04 × 10²¹ V/m² where it is small."]}, "run_times": {"this_property": ["r²SCAN single point with electric field gradients, 2 runs (19 atoms, 800 eV cutoff): 50 s (175 k-points) and 65 s (400 k-points) on 16 vCPUs (Intel Xeon).", "r²SCAN single point (19 atoms, 175 k-points): 40 s on 16 vCPUs (Intel Xeon).", "Together these used 41 vCPU-minutes."]}}